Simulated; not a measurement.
{"series": "Sc on C's site in 3C-SiC, at each charge, as a scatterer of heat", "what_changes": "the charge", "about": "These values are gathered from the members' own records, and the series may have further members that aren't given here. A pair of members is compared in the methods that have both. The methods disagree on it if two put it in opposite orders, each by more than any stated margin, and it's otherwise too close to tell if one is within that margin. Signs are counted likewise. A percentage is null where the mean size is within the margin. Agreement between methods doesn't show that they're right.", "quantities": [{"quantity": "the thermal resistivity that 1e20 defects per cm³ add at 300 K, in m K/kW", "methods_and_checks": ["Each value is from VASP's force constants in that method, our T-matrix for one defect, and phono3py's Boltzmann equation, with our own sum over the three lowest branches. HSE06 and PBEsol take part of their force constants from r²SCAN, so the three aren't independent. Scattering by free carriers is left out, and for dopants that give them the measured added resistivity is typically four times r²SCAN's. For other impurities r²SCAN's is typically off by a factor of 1.6, either way. Both missed our pass mark of 1.5. Defects nearly always lower the conductivity, so the tally of signs says little here."], "members": [{"member": "a charge of +3", "note": "It's rough in r²SCAN and HSE06, for a reason that its own record gives. In r²SCAN the guest has moved 1.0 Å off the site of the C that it replaces, so it isn't a plain substitution, and is more like an interstitial beside a vacancy.", "r²SCAN": 6.03, "HSE06": 6.24, "PBEsol": 5.44}, {"member": "a charge of +1", "note": "In r²SCAN the guest has moved 1.4 Å off the site of the C that it replaces, so it isn't a plain substitution, and is more like an interstitial beside a vacancy.", "r²SCAN": 3.74, "HSE06": 3.7, "PBEsol": 4.24}], "agreement": {"all methods": {"on_each_member's_sign": {"agree": 2, "disagree": 0}, "on_each_pair's_order": {"agree": 1, "disagree": 0}}, "HSE06 against r²SCAN": {"on_each_member's_sign": {"agree": 2, "disagree": 0}, "on_each_pair's_order": {"agree": 1, "disagree": 0}, "mean_difference": 0.085, "mean_absolute_difference_as_percent_of_the_mean_size": 2.6, "mean_absolute_difference_in_changes_between_members_as_percent_of_their_mean_size": 10.9}, "PBEsol against r²SCAN": {"on_each_member's_sign": {"agree": 2, "disagree": 0}, "on_each_pair's_order": {"agree": 1, "disagree": 0}, "mean_difference": -0.045, "mean_absolute_difference_as_percent_of_the_mean_size": 11.2, "mean_absolute_difference_in_changes_between_members_as_percent_of_their_mean_size": 47.6}}}, {"quantity": "the fall in the conductivity, as a mean over directions, at 300 K with 1e20 defects per cm³, in per cent", "methods_and_checks": ["Each value is from VASP's force constants in that method, our T-matrix for one defect, and phono3py's Boltzmann equation, with our own sum over the three lowest branches. HSE06 and PBEsol take part of their force constants from r²SCAN, so the three aren't independent. Scattering by free carriers is left out, and for dopants that give them the measured added resistivity is typically four times r²SCAN's. For other impurities r²SCAN's is typically off by a factor of 1.6, either way. Both missed our pass mark of 1.5. Defects nearly always lower the conductivity, so the tally of signs says little here."], "members": [{"member": "a charge of +3", "note": "It's rough in r²SCAN and HSE06, for a reason that its own record gives. In r²SCAN the guest has moved 1.0 Å off the site of the C that it replaces, so it isn't a plain substitution, and is more like an interstitial beside a vacancy.", "r²SCAN": 74.2, "HSE06": 76.3, "PBEsol": 71.6}, {"member": "a charge of +1", "note": "In r²SCAN the guest has moved 1.4 Å off the site of the C that it replaces, so it isn't a plain substitution, and is more like an interstitial beside a vacancy.", "r²SCAN": 64.1, "HSE06": 65.7, "PBEsol": 66.3}], "agreement": {"margin": 1.0, "all methods": {"on_each_member's_sign": {"agree": 2, "disagree": 0}, "on_each_pair's_order": {"agree": 1, "disagree": 0}}, "HSE06 against r²SCAN": {"on_each_member's_sign": {"agree": 2, "disagree": 0}, "on_each_pair's_order": {"agree": 1, "disagree": 0}, "mean_difference": 1.85, "mean_absolute_difference_as_percent_of_the_mean_size": 2.7, "mean_absolute_difference_in_changes_between_members_as_percent_of_their_mean_size": 5.0}, "PBEsol against r²SCAN": {"on_each_member's_sign": {"agree": 2, "disagree": 0}, "on_each_pair's_order": {"agree": 1, "disagree": 0}, "mean_difference": -0.2, "mean_absolute_difference_as_percent_of_the_mean_size": 3.5, "mean_absolute_difference_in_changes_between_members_as_percent_of_their_mean_size": 47.5}}}, {"quantity": "the guest's mean stiffness against being moved alone, as a change in per cent from that of the atom that it replaces", "methods_and_checks": ["Each value is from VASP's force constants in that method, our T-matrix for one defect, and phono3py's Boltzmann equation, with our own sum over the three lowest branches. HSE06 and PBEsol take part of their force constants from r²SCAN, so the three aren't independent. Scattering by free carriers is left out, and for dopants that give them the measured added resistivity is typically four times r²SCAN's. For other impurities r²SCAN's is typically off by a factor of 1.6, either way. Both missed our pass mark of 1.5."], "members": [{"member": "a charge of +3", "note": "It's rough in r²SCAN and HSE06, for a reason that its own record gives. In r²SCAN the guest has moved 1.0 Å off the site of the C that it replaces, so it isn't a plain substitution, and is more like an interstitial beside a vacancy.", "r²SCAN": -33.0, "HSE06": -32.0, "PBEsol": -39.0}, {"member": "a charge of +1", "note": "In r²SCAN the guest has moved 1.4 Å off the site of the C that it replaces, so it isn't a plain substitution, and is more like an interstitial beside a vacancy.", "r²SCAN": 15.0, "HSE06": 15.0, "PBEsol": 15.0}], "agreement": {"margin": 2.0, "all methods": {"on_each_member's_sign": {"agree": 2, "disagree": 0}, "on_each_pair's_order": {"agree": 1, "disagree": 0}}, "HSE06 against r²SCAN": {"on_each_member's_sign": {"agree": 2, "disagree": 0}, "on_each_pair's_order": {"agree": 1, "disagree": 0}, "mean_difference": 0.5, "mean_absolute_difference_as_percent_of_the_mean_size": 2.1, "mean_absolute_difference_in_changes_between_members_as_percent_of_their_mean_size": 2.1}, "PBEsol against r²SCAN": {"on_each_member's_sign": {"agree": 2, "disagree": 0}, "on_each_pair's_order": {"agree": 1, "disagree": 0}, "mean_difference": -3.0, "mean_absolute_difference_as_percent_of_the_mean_size": 12.5, "mean_absolute_difference_in_changes_between_members_as_percent_of_their_mean_size": 12.5}}}]}